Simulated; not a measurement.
{"formula": "La6Ir3Te", "space_group": "P2_1/m", "property": "electric field gradients and quadrupole couplings", "method": {"name": "r²SCAN", "program": "dft", "known_error": "These runs use's own PAW data, which differ from the ground state's."}, "notes": ["The gradients are for atoms at rest. Vzz is the tensor's principal value of largest size. A coupling is the size of eQVzz/h, for the isotope's tabulated quadrupole moment Q (Stone, IAEA, INDC(NDS)-0833, 2021). A site's number counts its element's sites in the structure's order.", "Spin–orbit coupling is left out, which can move the gradients at and beside Ir and Te. In our tests it moved some heavy elements' by next to nothing, and Bi's in Bi₂Se₃ by over half."], "caution": "Some of these results are doubtful; see the notes after them.", "values": {"sites": {"La1": {"Vzz_1e21_V_per_m2": -2.66, "asymmetry": 0.99, "isotope": "139La", "quadrupole_coupling_size_MHz": 13.2, "highest_NQR_line_MHz": 2.54}, "La2": {"Vzz_1e21_V_per_m2": -5.57, "asymmetry": 0.48, "isotope": "139La", "quadrupole_coupling_size_MHz": 27.8, "highest_NQR_line_MHz": 5.81}, "La3": {"Vzz_1e21_V_per_m2": 7.41, "asymmetry": 0.17, "isotope": "139La", "quadrupole_coupling_size_MHz": 36.9, "highest_NQR_line_MHz": 7.88}, "La4": {"Vzz_1e21_V_per_m2": 6.06, "asymmetry": 0.04, "isotope": "139La", "quadrupole_coupling_size_MHz": 30.2, "highest_NQR_line_MHz": 6.47}, "La5": {"Vzz_1e21_V_per_m2": -5.8, "asymmetry": 0.95, "isotope": "139La", "quadrupole_coupling_size_MHz": 28.9, "highest_NQR_line_MHz": 5.6}, "La6": {"Vzz_1e21_V_per_m2": 7.75, "asymmetry": 0.16, "isotope": "139La", "quadrupole_coupling_size_MHz": 38.6, "highest_NQR_line_MHz": 8.25}, "Ir1": {"Vzz_1e21_V_per_m2": -21.3, "asymmetry": 0.07, "Vzz_axis": "at 63° to its shortest bond (to La)", "isotope": "191Ir", "quadrupole_coupling_size_MHz": 420, "highest_NQR_line_MHz": 210}, "Ir2": {"Vzz_1e21_V_per_m2": -21.7, "asymmetry": 0.89, "Vzz_axis": "at 78° to its shortest bond (to La)", "isotope": "191Ir", "quadrupole_coupling_size_MHz": 427, "highest_NQR_line_MHz": 240}, "Ir3": {"Vzz_1e21_V_per_m2": -27.2, "asymmetry": 0.75, "Vzz_axis": "towards a neighbouring La", "isotope": "191Ir", "quadrupole_coupling_size_MHz": 537, "highest_NQR_line_MHz": 293}, "Te": {"Vzz_1e21_V_per_m2": 4.91, "asymmetry": 0.56}}}, "structure": {"cell": {"a": 12.231, "b": 4.295, "c": 12.356, "beta": 108.06}, "sites": [["La", "2e", 0.0368, 0.25, 0.4031], ["La", "2e", 0.1097, 0.25, 0.9583], ["La", "2e", 0.3526, 0.25, 0.5546], ["La", "2e", 0.5756, 0.25, 0.9105], ["La", "2e", 0.7446, 0.25, 0.2214], ["La", "2e", 0.8042, 0.25, 0.7387], ["Ir", "2e", 0.0277, 0.25, 0.1687], ["Ir", "2e", 0.3426, 0.25, 0.9223], ["Ir", "2e", 0.8133, 0.25, 0.4965], ["Te", "2e", 0.4314, 0.25, 0.3164]], "relaxed_in": "r²SCAN", "starting_structure": "a calculated one from the Alexandria database"}, "ground_state": {"method": "r²SCAN", "program": "dft", "energy_above_hull_meV_per_atom": 0, "magnetic_order": "none"}, "notes_on_the_results": {"notes": ["By Löwdin's projections in the DFT code, Ir1's d orbitals hold 8.14 electrons, and dxy + dx²−y² − (dxz + dyz)/2 − dz² is −0.03, with z along the axis of Vzz; Ir2's d orbitals hold 8.10 electrons, and dxy + dx²−y² − (dxz + dyz)/2 − dz² is −0.02, with z along the axis of Vzz; Ir3's d orbitals hold 8.08 electrons, and dxy + dx²−y² − (dxz + dyz)/2 − dz² is −0.01, with z along the axis of Vzz. These counts move charge from anions to cations, so they compare only between sites with like neighbours, and to about 0.03 electron. A positive imbalance makes Vzz more positive, but uneven p orbitals, which aren't counted, often outweigh it.", "The gradient at Ir1, Ir2 and Ir3 is less sure than the known error says.", "At La1, La2, La3, La4, La5, La6 and Te, a coarser mesh of k-points may change the gradient by up to a quarter, or by 0.04 × 10²¹ V/m² where it is small.", "Where the asymmetry is near 1, Vzz's sign and axis say little."]}, "run_times": {"this_property": ["r²SCAN single point with electric field gradients (20 atoms, 336 k-points): 2.1 min on 16 vCPUs (Intel Xeon).", "r²SCAN single point with electric field gradients on a coarser k-mesh as a check (20 atoms, 144 k-points): 2.1 min on 4 vCPUs (Intel Xeon).", "r²SCAN single point (20 atoms, 144 k-points): 50 s on 16 vCPUs (AMD EPYC).", "Together these used 55 vCPU-minutes."]}}